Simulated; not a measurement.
{"material": "amorphous SiO₂/largely crystalline HfO₂ with an oxide layer of 75% Na and 25% In", "family": "dipole layers between amorphous silica and largely crystalline hafnia", "design": {"dopant": "In", "codopant": "Na", "share": 75}, "added_cations_1e14_per_cm2": {"In": 1.81, "Na": 5.44}, "method": "Learned potentials made this structure. NEP89 quenched the two films, and PET-MAD relaxed them, and then, with every mass set to 25 u, melted the middle of the stack at 5000 K, held it at 3200 K for 4.5 ps, cooled it to 1400 K in 9 ps and then to 100 K, and relaxed it. r²SCAN at 500 eV (PAW, Γ point, dipole correction) then relaxed it for up to 12 steps, towards 0.12 eV/Å. Atoms tagged 0 stayed where the potentials put them, and those tagged 2 moved as one body. The undoped stacks' and crystalline oxides' values were calculated beforehand in the DFT code, with the same PAW files. A threshold shift is the vacuum step of a blank, which is the same stack with a layer of HfO₂, less this stack's.", "check_against_measurements": "This method missed its check: for six elements, differences between mean shifts were 0.32 V off, where 0.25 was allowed and predicting no change gives 0.44. That supports a large change's direction, and not its size. The other quantities are unchecked. No measured shift was compared for In. No measured shift was compared for Na.", "limits": "There is no silicon channel, gate metal or fixed charge, and the layer was put at the interface by hand. The potentials have no explicit long-range electrostatics. PET-MAD's energies favour large dipoles more than r²SCAN's do, so it probably exaggerates differences between layers. The slab's free faces can set its gap. The melt's height is fixed by an assumed volume for each oxide, which the added thickness mostly repeats.", "note": "This is one small glass. Its step scatters from glass to glass by 0.6 to 1.2 V, depending on the layer, so only the mean of many is a prediction. A state's shares are as the DFT code divides it among the atoms, and another division would give other shares.", "zero_of_the_shifts": "The blank only adds HfO₂ to HfO₂, which should shift nothing, yet its vacuum step lies 0.26 ± 0.05 V from that of the stack with no layer, for an unknown cause. So the zero of these shifts is unsure by about that much, and those from the blank were mostly more negative than the measured ones.", "threshold_shift_of_all_cells_V": {"mean": -1.382, "standard_error": 0.087, "cells": 126, "mean_from_the_stack_with_no_layer": -1.115}, "r2SCAN": {"vacuum_step_hafnia_less_silica_eV": -0.17, "slab_gap_eV": 3.633, "highest_filled_state_shares": {"Si": 0.0, "O": 0.95, "Hf": 0.05, "Na": 0.01, "In": 0.0}, "lowest_empty_state_shares": {"Si": 0.11, "O": 0.59, "Hf": 0.06, "Na": 0.1, "In": 0.14}, "threshold_shift_V": -1.747, "largest_force_left_eV_per_angstrom": 0.08, "dopants": {"In": {"effective_coordination_number": 4.76, "oxygen_bond_angstrom": 2.121, "share_of_its_oxygens_on_Si": 0.3, "share_of_its_oxygens_on_Hf": 0.8}, "Na": {"effective_coordination_number": 4.31, "oxygen_bond_angstrom": 2.403, "share_of_its_oxygens_on_Si": 0.59, "share_of_its_oxygens_on_Hf": 0.45}}, "Si_O_Si_bridges": 45, "oxygens_on_one_Si": 6, "O_O_bonds": 0}, "structure_from_the_learned_potentials": {"cell_angstrom": [10.5, 10.5, 28.0], "elements": "Si Si O O Si O Si O O O O O Si O O O Si O O O O Si O O Si O O O O O Si O O O O O O Si O O Si O O O Si O O O O O O Si O Si O O O Si O Si Si O Si Si Si Si Si O Si O Si O O O O Hf O Hf O O Hf O O Hf Hf Hf O Hf Hf O Hf O O O O O O O O Hf Hf O O O Hf Hf O Hf O O O O O Hf O O Hf Hf O O O Hf O O O O O Hf O O O Hf Hf O O O O Hf Hf Hf O O O O Na O O O Na Na O Na Na Na O In In O", "tags": "11101100101010010100111100111001100011101110011100100000011110100000011022212222111112112111122221212221221222112112221111211121112221221121212111111111111111", "positions_angstrom": [[8.532, 4.485, 12.375], [0.571, 5.094, 11.1], [9.452, 7.893, 9.861], [8.092, 8.083, 7.717], [0.19, 2.745, 9.054], [7.814, 5.632, 11.465], [3.524, 4.917, 7.742], [3.116, 3.634, 6.798], [1.531, 8.654, 9.197], [4.098, 6.416, 5.251], [4.062, 3.13, 11.256], [0.769, 2.7, 5.821], [0.498, 8.157, 10.342], [2.774, 8.664, 6.22], [2.64, 6.227, 7.383], [7.748, 1.514, 9.617], [5.498, 5.743, 5.883], [0.174, 4.207, 9.81], [1.29, 6.825, 5.295], [4.812, 10.078, 5.815], [3.821, 8.342, 10.341], [3.342, 4.548, 10.971], [0.917, 6.672, 10.852], [2.486, 0.192, 10.527], [6.309, 0.128, 6.009], [5.06, 5.32, 7.389], [5.118, 7.705, 12.676], [2.945, 6.713, 14.064], [3.314, 4.732, 9.354], [6.863, 2.955, 7.452], [2.055, 2.389, 6.778], [5.224, 2.017, 9.287], [5.15, 5.404, 14.274], [10.346, 6.828, 7.636], [1.585, 2.335, 8.336], [8.13, 5.674, 8.73], [0.075, 1.467, 10.094], [7.941, 1.707, 11.275], [6.351, 2.151, 11.694], [6.619, 6.899, 5.827], [0.974, 0.533, 11.138], [8.666, 3.143, 11.48], [6.152, 7.061, 10.157], [3.594, 10.123, 8.25], [2.75, 7.057, 5.99], [1.903, 4.403, 11.671], [6.152, 4.328, 10.016], [5.942, 9.626, 11.088], [6.418, 1.572, 5.25], [9.166, 7.465, 5.395], [8.508, 0.495, 12.058], [3.431, 10.082, 6.643], [10.021, 4.987, 5.884], [7.791, 7.989, 6.109], [2.642, 0.963, 6.279], [6.151, 4.342, 5.275], [6.517, 0.387, 7.594], [4.316, 6.4, 13.271], [0.366, 9.46, 11.327], [2.93, 9.435, 9.556], [5.495, 2.965, 10.572], [9.66, 3.036, 7.805], [7.03, 5.697, 10.054], [9.029, 7.041, 8.556], [10.364, 6.546, 6.025], [6.956, 3.012, 5.819], [6.589, 1.735, 8.479], [8.534, 3.008, 5.422], [9.867, 3.431, 6.23], [7.931, 4.223, 13.812], [5.309, 8.195, 11.082], [7.341, 9.453, 5.556], [6.131, 7.46, 22.744], [8.524, 9.209, 20.737], [3.324, 0.459, 22.692], [4.474, 5.731, 18.386], [5.802, 2.21, 20.933], [9.941, 0.456, 21.222], [6.131, 0.46, 22.745], [3.274, 9.21, 20.735], [9.694, 7.366, 16.408], [2.032, 0.616, 18.196], [4.574, 3.828, 19.114], [3.961, 3.925, 15.467], [0.428, 4.104, 17.091], [7.275, 9.209, 22.322], [10.075, 2.178, 17.076], [8.827, 2.15, 18.637], [4.689, 7.46, 21.218], [3.763, 2.545, 14.054], [4.63, 9.481, 17.904], [1.62, 3.714, 15.411], [5.937, 3.463, 15.932], [5.802, 5.709, 20.932], [3.273, 2.211, 20.735], [0.882, 0.456, 22.748], [3.273, 5.713, 20.736], [3.769, 8.562, 16.399], [8.572, 3.96, 22.696], [8.087, 5.37, 18.594], [2.027, 5.707, 22.323], [6.131, 3.961, 22.746], [0.552, 9.208, 20.935], [1.069, 8.566, 17.226], [7.276, 5.709, 22.323], [2.027, 2.207, 22.323], [4.425, 7.569, 19.091], [7.276, 2.208, 22.323], [0.881, 3.958, 22.751], [3.322, 3.959, 22.691], [3.815, 2.568, 16.956], [8.986, 5.164, 16.792], [8.523, 2.21, 20.738], [2.213, 7.392, 15.965], [1.732, 3.787, 18.478], [3.323, 7.46, 22.694], [9.939, 7.457, 21.223], [4.69, 3.96, 21.218], [4.64, 0.805, 19.007], [7.273, 3.387, 18.312], [5.446, 0.349, 16.541], [2.91, 2.265, 18.72], [0.551, 5.707, 20.936], [3.505, 5.658, 16.671], [9.121, 9.387, 16.807], [8.939, 7.326, 18.592], [0.551, 2.208, 20.938], [5.782, 2.01, 17.569], [7.365, 0.804, 18.295], [0.944, 0.351, 15.305], [0.883, 7.457, 22.747], [2.028, 9.206, 22.322], [9.939, 3.957, 21.224], [9.674, 4.046, 19.089], [8.572, 7.46, 22.697], [8.573, 0.458, 22.695], [7.967, 7.142, 15.38], [8.168, 9.357, 18.567], [4.691, 0.461, 21.22], [0.489, 10.465, 17.168], [5.802, 9.21, 20.932], [9.782, 0.305, 19.074], [8.523, 5.711, 20.738], [6.443, 8.768, 17.927], [0.956, 5.554, 14.01], [1.127, 1.211, 12.546], [0.855, 6.048, 16.784], [0.438, 7.681, 14.859], [6.413, 8.811, 15.5], [10.121, 9.812, 13.643], [4.099, 5.673, 11.802], [6.359, 2.371, 13.999], [4.392, 0.651, 11.901], [7.933, 9.604, 10.206], [6.324, 5.81, 17.691], [7.092, 5.277, 15.462], [1.842, 1.869, 14.371], [10.079, 5.039, 12.375]]}, "structure_after_r2SCAN": {"cell_angstrom": [10.5, 10.5, 28.0], "elements": "Si Si O O Si O Si O O O O O Si O O O Si O O O O Si O O Si O O O O O Si O O O O O O Si O O Si O O O Si O O O O O O Si O Si O O O Si O Si Si O Si Si Si Si Si O Si O Si O O O O Hf O Hf O O Hf O O Hf Hf Hf O Hf Hf O Hf O O O O O O O O Hf Hf O O O Hf Hf O Hf O O O O O Hf O O Hf Hf O O O Hf O O O O O Hf O O O Hf Hf O O O O Hf Hf Hf O O O O Na O O O Na Na O Na Na Na O In In O", "tags": "11101100101010010100111100111001100011101110011100100000011110100000011022212222111112112111122221212221221222112112221111211121112221221121212111111111111111", "positions_angstrom": [[8.554, 4.521, 12.3], [0.614, 5.14, 11.061], [9.458, 7.895, 9.856], [8.092, 8.083, 7.717], [0.195, 2.76, 9.048], [7.783, 5.672, 11.439], [3.524, 4.917, 7.742], [3.116, 3.634, 6.798], [1.513, 8.701, 9.165], [4.098, 6.416, 5.251], [4.05, 3.164, 11.207], [0.769, 2.7, 5.821], [0.501, 8.196, 10.323], [2.774, 8.664, 6.22], [2.64, 6.227, 7.383], [7.753, 1.52, 9.604], [5.498, 5.743, 5.883], [0.244, 4.231, 9.778], [1.29, 6.825, 5.295], [4.812, 10.078, 5.815], [3.818, 8.341, 10.289], [3.37, 4.597, 10.944], [0.96, 6.718, 10.81], [2.494, 0.205, 10.522], [6.309, 0.128, 6.009], [5.06, 5.32, 7.389], [5.242, 7.813, 12.522], [3.041, 6.866, 13.838], [3.28, 4.735, 9.329], [6.863, 2.955, 7.452], [2.055, 2.389, 6.778], [5.224, 2.039, 9.27], [5.266, 5.546, 14.098], [10.346, 6.828, 7.636], [1.585, 2.335, 8.336], [8.13, 5.674, 8.73], [0.05, 1.461, 10.043], [7.935, 1.771, 11.252], [6.363, 2.226, 11.671], [6.619, 6.899, 5.827], [0.978, 0.573, 11.098], [8.692, 3.201, 11.367], [6.188, 7.122, 10.04], [3.594, 10.123, 8.25], [2.75, 7.057, 5.99], [1.947, 4.499, 11.686], [6.128, 4.368, 9.968], [5.932, 9.731, 10.864], [6.418, 1.572, 5.25], [9.166, 7.465, 5.395], [8.475, 0.582, 12.096], [3.431, 10.082, 6.643], [10.021, 4.987, 5.884], [7.791, 7.989, 6.109], [2.642, 0.963, 6.279], [6.151, 4.342, 5.275], [6.517, 0.387, 7.594], [4.425, 6.522, 13.105], [0.346, 9.51, 11.291], [2.922, 9.452, 9.549], [5.49, 3.004, 10.544], [9.66, 3.036, 7.805], [7.014, 5.726, 10.022], [9.029, 7.041, 8.556], [10.364, 6.546, 6.025], [6.956, 3.012, 5.819], [6.589, 1.735, 8.479], [8.534, 3.008, 5.422], [9.867, 3.431, 6.23], [7.988, 4.216, 13.735], [5.351, 8.28, 10.932], [7.341, 9.453, 5.556], [6.355, 7.637, 22.452], [8.747, 9.386, 20.444], [3.547, 0.636, 22.399], [4.615, 5.904, 18.144], [6.026, 2.387, 20.641], [10.164, 0.633, 20.93], [6.354, 0.637, 22.452], [3.497, 9.387, 20.442], [9.831, 7.514, 16.147], [2.186, 0.763, 18.019], [4.786, 3.966, 18.812], [4.076, 4.061, 15.254], [0.582, 4.274, 16.86], [7.498, 9.386, 22.029], [10.246, 2.351, 16.781], [9.007, 2.314, 18.354], [4.913, 7.636, 20.925], [3.917, 2.642, 13.865], [4.826, 9.669, 17.603], [1.783, 3.873, 15.178], [6.038, 3.645, 15.762], [6.026, 5.886, 20.64], [3.497, 2.388, 20.443], [1.105, 0.633, 22.455], [3.497, 5.89, 20.443], [3.916, 8.788, 16.113], [8.795, 4.137, 22.404], [8.251, 5.544, 18.343], [2.25, 5.884, 22.03], [6.354, 4.138, 22.454], [0.775, 9.385, 20.642], [1.232, 8.684, 17.054], [7.5, 5.886, 22.03], [2.25, 2.384, 22.03], [4.632, 7.758, 18.796], [7.499, 2.385, 22.03], [1.105, 4.134, 22.458], [3.545, 4.136, 22.398], [3.938, 2.682, 16.705], [9.136, 5.34, 16.549], [8.746, 2.387, 20.446], [2.364, 7.588, 15.73], [1.919, 3.984, 18.22], [3.546, 7.637, 22.401], [10.162, 7.634, 20.93], [4.914, 4.137, 20.926], [4.809, 0.967, 18.731], [7.464, 3.569, 18.051], [5.652, 0.58, 16.256], [3.054, 2.43, 18.465], [0.774, 5.884, 20.643], [3.65, 5.844, 16.441], [9.293, 9.561, 16.527], [9.105, 7.5, 18.3], [0.774, 2.385, 20.645], [5.944, 2.219, 17.376], [7.53, 0.978, 18.067], [1.21, 0.428, 15.131], [1.106, 7.634, 22.455], [2.251, 9.383, 22.029], [10.162, 4.134, 20.931], [9.868, 4.214, 18.797], [8.796, 7.637, 22.405], [8.796, 0.635, 22.403], [8.128, 7.28, 15.093], [8.333, 9.528, 18.289], [4.914, 0.638, 20.927], [0.682, 10.579, 16.972], [6.025, 9.387, 20.639], [9.966, 0.48, 18.787], [8.746, 5.888, 20.445], [6.636, 8.943, 17.593], [1.053, 5.727, 13.86], [1.118, 1.329, 12.461], [0.99, 6.196, 16.445], [0.588, 7.914, 14.621], [6.693, 9.041, 15.246], [10.207, 9.937, 13.636], [4.191, 5.743, 11.668], [6.488, 2.272, 14.032], [4.417, 0.712, 11.954], [8.034, 9.654, 10.304], [6.478, 5.981, 17.452], [7.195, 5.435, 15.284], [1.988, 2.011, 14.218], [10.088, 5.1, 12.3]]}, "run_times": ["melt and quench of 2 cells with the learned potential PET-MAD, 64 runs (158 atoms): 2,750 to 7,012 s each on 4 vCPUs (AMD EPYC, Intel Xeon).", "r²SCAN relaxation, 126 runs (158 atoms): 117 to 786 s each on 16 vCPUs (AMD EPYC, Intel Xeon).", "HSE06 single point, 4 runs (158 atoms): 365 to 646 s each on 16 vCPUs (AMD EPYC)."]}